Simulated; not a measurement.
{"formula": "GdFe2", "space_group": "Fd-3m", "property": "magnetic moments under pressure", "method": {"name": "r²SCAN, from cells of slightly less and more volume with the shape and atoms relaxed, at 0 K", "program": "dft", "known_error": "In our tests of r²SCAN on three strongly magnetic metals, the net moment's fall with pressure was within 12% of the measured one in two of them, but three times too small in YFe₂, and in 29 crystals whose d ln m/d ln V was 1 or more, another meta-GGA found no magnetic order in half, and typically differed by a factor of two in the rest."}, "notes": ["The remaining notes are on the crystal's structure and ground state.", "r²SCAN puts the magnetic metals Cr, Fe and Co too low in energy beside many of their compounds, so one that has been made can seem unstable, most of all where that element is among its competing phases.", "r²SCAN can give a metal moments that are too large, or that the real one lacks, and can choose the wrong order."], "structure": {"origin_choice": 2, "cell": {"a": 7.383}, "sites": [["Gd", "8a", 0.125, 0.125, 0.125], ["Fe", "16d", 0.5, 0.5, 0.5]], "relaxed_in": "r²SCAN", "starting_structure": "a calculated one from the Materials Project"}, "values": {"log_moment_slope_with_log_volume": 0.38, "hydrostatic_bulk_modulus_GPa": 101}, "measured": ["The measured bulk modulus is 104 ± 4 GPa, at room temperature, by x-ray diffraction under pressure (Reiß, thesis, 2000).", "A bulk modulus that is fitted to volumes under pressure depends on how fast the fit lets it rise with pressure, and can be off by several per cent. At room temperature it also tends to lie below its value at 0 K."], "ground_state": {"method": "r²SCAN", "program": "dft", "energy_above_hull_meV_per_atom": 8, "magnetic_order": "ferrimagnetic"}, "notes_on_the_results": {"notes": ["With 2% less and more volume (steps of 0.02 in ln V), and the shape and atoms relaxed, in the same magnetic order, the pressure changes by +2.12 and −1.91 GPa, which is a bulk modulus of 101 GPa.", "The integral of the spin density's size, which is 4.66 μB per atom, changes by −0.75% when squeezed and by +0.76% when stretched, so d ln m/d ln V is 0.38. The net moment changes by +0.006 and −0.007 μB per formula unit."]}, "run_times": {"this_property": ["r²SCAN relaxation in a fixed cell, 3 runs (6 atoms, 1,024 k-points, spin-polarised, 1 step): 8 to 9 s each on 16 vCPUs (AMD EPYC), summing to 25 s."]}}